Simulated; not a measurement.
{"formula": "BaAgZnF6", "space_group": "C2", "property": "refractive index and optical absorption", "method": {"name": "r²SCAN by independent particles, moved to HSE06's gap, without excitons, local fields, phonons or spin–orbit coupling", "program": "dft", "known_error": "We have no test on magnets, and in our tests on 54 other crystals with direct gaps over 1.2 eV, it missed the refractive index measured below the gap by 3% on average."}, "notes": ["The onsets share the error of HSE06's gap. We have no test on such magnets, and in our tests on 44 magnetic insulators of 3d metals HSE06 missed the measured gap by 0.7 eV on average.", "Coordinates of k are in the reciprocal axes of the conventional cell.", "The remaining notes are on the crystal's structure and ground state.", "r²SCAN can choose the wrong magnetic order, or give one to a crystal that really has none."], "caution": "Some of these results are doubtful; see the notes after them.", "values": {"refractive_index_at_long_wavelengths": 1.54, "electronic_permittivity": 2.38, "refractive_index_at_589_nm": 1.57, "refractive_index_at_589_nm_by_polarisation": {"at 41° from c": 1.48, "at 43° from a": 1.58, "along b": 1.64}, "birefringence_at_long_wavelengths": 0.124, "birefringence_at_589_nm": 0.151, "abbe_number": 22, "onset_of_direct_absorption_at_1_per_μm_eV": 2.94, "onset_above_band_gap_eV": 0.05, "onset_of_direct_absorption_at_10_per_μm_eV": 3.74, "direct_absorption_at_589_nm_per_μm": 0, "efficiency_of_an_ideal_solar_cell_0.5_μm_thick_by_direct_absorption_percent": 2.5}, "structure": {"cell": {"a": 5.8, "b": 9.417, "c": 5.54, "beta": 92.41}, "sites": [["Ag", "2a", 0, 0, 0], ["Ba", "2b", 0, 0.3284, 0.5], ["Zn", "2a", 0, 0.6594, 0], ["F", "4c", 0.134, 0.827, 0.203], ["F", "4c", 0.1505, 0.5286, 0.2335], ["F", "4c", 0.197, 0.1571, 0.1901]], "relaxed_in": "r²SCAN", "starting_structure": "a calculated one from the Alexandria database"}, "ground_state": {"method": "r²SCAN", "program": "dft", "energy_above_hull_meV_per_atom": 60, "magnetic_order": "ferromagnetic", "kind_of_order_is_decided_in_this_method": false}, "notes_on_the_results": {"notes": ["Every transition is moved up by 1.81 eV, which makes the least direct gap 2.94 eV, as in HSE06. The band gap in HSE06 is 2.89 eV, and without phonons nothing is absorbed between the two.", "The transition across r²SCAN's least direct gap, at a point near k = (0, 0.67, 0.5), is weak: its Kane energy 2|p|²/m is 0.01 eV, as a mean over polarisations. No transition at that point up to 3.0 eV higher has a mean Kane energy of 1 eV.", "Some polarisation reaches 1 per μm at 2.94 eV, but from 3.14 to 3.68 eV none does, and only at 3.73 eV do they all. The first polarisation lies along a and the last at 36° from a, 34° apart. In between, the strongest absorption falls back to 0.00 per μm, at 3.28 eV.", "Up to 10 eV, the mean ε₂, smoothed, has 5 peaks, of which the lowest in energy and the most prominent are 0.51 at 3.8 eV, 0.33 at 4.3 eV, 0.50 at 4.9 eV and 1.9 at 5.7 eV.", "Sunlight (AM1.5G) offers 2.5 mA/cm² above the band gap of 2.89 eV, of which a film 500 nm thick on a mirror, with no reflection at its front, absorbs 1.1 by direct transitions. With only the radiative loss of a perfect absorber with that gap, a film's efficiency would be 2.5%. That is as uncertain as the absorption near the edge.", "The shift exceeds the gap that it corrects, so the strength of the absorption near the edge is uncertain. Where that absorption is strong, the index is uncertain too, even at long wavelengths. In a magnet one shift for all transitions is crude, and those within an ion's own shell, which colour many such crystals, are missing.", "A weaker band lies below the main absorption, and the onset at 1 per μm may be either's.", "The remaining notes are on the crystal's structure and ground state.", "The magnetic order is undecided, since the lowest states are too close to rank with confidence.", "The gap depends on the order: in r²SCAN and on the same k-points, another state, with opposed spins and no net moment, has a gap that is 0.05 eV wider.", "Without a U, the gap in r²SCAN of a compound with moments on an open d shell can be several times too narrow."]}, "run_times": {"this_property": ["HSE06 single point with band energies (9 atoms, 45 k-points, bands at 6 k-points, spin-polarised): 37 s on 16 vCPUs (AMD EPYC).", "r²SCAN single point with independent-particle optics, 2 runs (9 atoms, 256 k-points, spin-polarised): 35 s (1 k-point for the optics, 18 empty bands) and 3.5 min (37 empty bands) on 16 vCPUs (AMD EPYC).", "Together these used 75 vCPU-minutes."]}}